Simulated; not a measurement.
{"property": "hyperfine couplings of a paramagnetic defect, as ESR and ENDOR would see them", "host": "α-quartz SiO₂", "formula": "SiO2", "defect": "N on a site of O next to an interstitial F", "symbol": "N_O–F_i", "charge": 1, "spin_S": "1/2", "method": "Every coupling is calculated by DFT, and not measured, in the plane-wave PAW program VASP 6.6.1 (a patched build), with the tensors as in Szász, Hornos, Marsman and Gali (Phys. Rev. B 88, 075202). Each is under its method's name: the screened hybrid HSE06; DD-PBE0, an unscreened hybrid with a share of 1/ε∞ = 0.417 of exact exchange (with ε∞ from r²SCAN in our DFT code); the meta-GGA r²SCAN; or the GGA PBEsol. With less exact exchange a trapped carrier tends to spread further. The cell has 144 sites, on r²SCAN's lattice from our DFT code, with the Γ point alone, a cutoff of 400 eV and the PAW files F, N, O and Si_GW. The starting structure and the spin came from an earlier search over sites, shapes and spins, in r²SCAN and HSE06 in our DFT code. HSE06 relaxed it at that spin, aiming at forces under 0.05 eV/Å. Each method was then made self-consistent at that one structure and spin, from HSE06's orbitals. The contact term includes VASP's perturbative term for the core's polarisation at F, N and O, which VASP finds with a GGA's potential in every method. It leaves out the frozen core's polarisation at Si. The calculation is scalar-relativistic, with no spin–orbit coupling, and so has no g shift and no orbital term. It has no vibrations either. Nuclear spins, moments and abundances are from EasySpin's table, after Stone (IAEA INDC(NDS)-0658 and 0650).", "lab_check": "For nuclei other than transition-metal guests' own, the method passed its check against 73 measured couplings of 45 centres: HSE06's median error in a coupling's size was 7%, with 65 within 30%. DD-PBE0's was 7%, r²SCAN's 10% and PBEsol's 19%. HSE06's median error in 16 measured quadrupole couplings' sizes was 8%, and 58 of 71 centres had the point group of their source's model. Signs weren't checked, and many of the measured values were read from abstracts or from others' tables. Another 8 measured centres have no finished calculation.", "known_error": "In tests in HSE06 on a few centres, the largest coupling of the atom with the most spin changed by up to 7% in a cell twice as large (5 centres, in SiC, AlN, Si₃N₄ and HfO₂), by up to 3% with a higher cutoff and finer grids (9 centres), and by under 1% when relaxed further (10). In the first two of those tests, weaker couplings changed by up to 11% and 6%. All of those were at the Γ point. For five more centres in smaller cells of InGaZnO₄, In₂O₃ and ZnO, three of them at a mean-value point, the higher cutoff and finer grids changed none by over 4%. In narrower gaps the spin reaches further, and the errors are larger: for Se⁺ in Si, in PBEsol, 512 sites on a mesh changed the nearest Si's coupling by about 20%, and a weaker one by over a factor of two. Each PAW file was tested on a few small radicals or free ions, against all-electron X2C in PySCF in the same functional, with the coupling's operator by our own code. Each isotope below has VASP's error in a for the worst test with s-like spin, and for the worst with pure p or d spin, whose a comes from polarisation alone, where there was such a test. Those errors are percentages of the all-electron HSE06 value, and a positive one lies on the side away from zero. With p or d spin, much of r²SCAN's and PBEsol's difference from HSE06 in a is this error in the core's treatment, so b and the atoms' spins compare the functionals more fairly. The field gradients weren't tested in that way. Quadrupole couplings of B, Zn, Ga, Ge and In may be somewhat off. Searching 61 defects again, with three times the random moves, found a lower state at 7 of their 183 stable charges (4%).", "definitions": "Couplings are for H = S·A·I, with the state's whole spin S, and include the sign of the isotope's magnetic moment. The isotropic part a is the contact term. The axial part b is half of the dipolar principal value of largest size, so an axial tensor has a + 2b along its axis and a − b across it. At g = 2, 28.0 MHz splits a line by 1 mT. Vzz is the electric field gradient's principal value of largest size, and η is |Vxx − Vyy|/|Vzz|. In the methods other than HSE06, b and Vzz are from the principal values whose axes lie nearest to HSE06's. An atom's spin is the net spin, in electrons, of all the space that is nearer to it than to any other atom, so a vacancy's is shared among its neighbours. The parts by angular momentum are those within its PAW sphere, which misses much of a diffuse orbital and can take in some of a neighbour's. Places are in Å from the defect's middle. They and the axes are in the Cartesian frame of the primitive cell below. A small v is a vacancy.", "notes": ["A list of an atom's neighbours stops at twelve, so more can lie within its range of lengths."], "structure_in_HSE06": {"in_words": "One F lies between the sites, with 1 N at 1.33 Å, 7 O at 2.54 to 2.99 Å and 4 Si at 2.56 to 3.04 Å. One N lies on a 2-fold site of O, with 1 F at 1.33 Å and 2 Si at 1.84 to 1.85 Å. Those two atoms are 1.33 Å apart.", "atoms_as_element_x_y_z_spin": ["F -0.63 -0.12 -0.18 0.14", "N 0.63 0.12 0.18 0.78", "Si 1.75 -1.09 -0.65 -0.01", "Si 0.57 1.53 1.37 0.00"]}, "spin_on_all_atoms_by_element": {"HSE06": {"F": 0.14, "N": 0.78, "O": 0.09, "Si": -0.01}, "DD-PBE0": {"F": 0.13, "N": 0.82, "O": 0.06, "Si": -0.01}, "r²SCAN": {"F": 0.15, "N": 0.75, "O": 0.12, "Si": -0.01}, "PBEsol": {"F": 0.16, "N": 0.67, "O": 0.17, "Si": -0.01}}, "isotopes": {"¹⁹F": {"I": "1/2", "γ/2π_MHz/T": 40.078, "natural_abundance_percent": 100.0, "tests_on_radicals": {"with s-like spin": {"all_electron_a_in_HSE06_MHz": 999, "VASP's_error_percent": {"HSE06": -1, "r²SCAN": 7, "PBEsol": 0}}, "with pure p spin": {"all_electron_a_in_HSE06_MHz": 153, "VASP's_error_percent": {"HSE06": 32, "r²SCAN": 205, "PBEsol": 59}}, "VASP's_error_in_b_in_HSE06_percent": 1}}, "¹⁴N": {"I": "1", "γ/2π_MHz/T": 3.078, "Q_barn": 0.02044, "natural_abundance_percent": 99.632, "tests_on_radicals": {"with s-like spin": {"all_electron_a_in_HSE06_MHz": 127, "VASP's_error_percent": {"HSE06": 2, "r²SCAN": 13, "PBEsol": 5}}, "with pure p spin": {"all_electron_a_in_HSE06_MHz": 26.2, "VASP's_error_percent": {"HSE06": 6, "r²SCAN": 67, "PBEsol": 22}}, "VASP's_error_in_b_in_HSE06_percent": 3}}, "²⁹Si": {"I": "1/2", "γ/2π_MHz/T": -8.465, "natural_abundance_percent": 4.6832, "tests_on_radicals": {"with s-like spin": {"all_electron_a_in_HSE06_MHz": -416, "VASP's_error_percent": {"HSE06": 1, "r²SCAN": -5, "PBEsol": 2}}, "with pure p spin": {"all_electron_a_in_HSE06_MHz": -145, "VASP's_error_percent": {"HSE06": 3, "r²SCAN": -15, "PBEsol": 8}}, "VASP's_error_in_b_in_HSE06_percent": -1}}, "¹⁷O": {"I": "5/2", "γ/2π_MHz/T": -5.774, "Q_barn": -0.0256, "natural_abundance_percent": 0.038, "tests_on_radicals": {"with s-like spin": {"all_electron_a_in_HSE06_MHz": -275, "VASP's_error_percent": {"HSE06": 3, "r²SCAN": 15, "PBEsol": 6}}, "with pure p spin": {"all_electron_a_in_HSE06_MHz": -58.8, "VASP's_error_percent": {"HSE06": 5, "r²SCAN": 69, "PBEsol": 19}}, "VASP's_error_in_b_in_HSE06_percent": 2}}}, "about_the_shells": "No symmetry was imposed on the runs. The approximate point group has those of the crystal's operations that keep the nearby atoms within 0.07 Å (0.2 Å in a flexible network, if its bonds match), and the main spins and their couplings within 15%, in HSE06 or on a mesh if one was run. Spins and tensors are averaged over it, since the supercell and its k-point often have less symmetry than the defect. Where they split like nuclei by more than that, the group found is too low. A shell is the nuclei of one element that lie about as far from the defect's middle and whose principal values match within about 5% of the largest, by symmetry or by chance. Its values are their mean, and its place, neighbours and axis are those of one of them. Only the defect's own atoms, those with the most spin and the most strongly coupled are given, and none that lies nearly as close to the defect's image in the next cell. The values are for one frozen structure, whose spin can be gathered on fewer atoms than ESR finds. A real centre that hops or tunnels between like distortions shows their average, and one on another of the host's sites may differ.", "approximate_point_group": "C1", "shells": [{"nucleus": "¹⁹F", "count": 1, "role": "the defect's own", "place_Å": "-0.63 -0.12 -0.18", "from_the_nearest_atom_with_the_most_spin_Å": 1.33, "neighbours": "1 N at 1.33 Å", "spin_on_each_atom": {"HSE06": 0.145, "DD-PBE0": 0.127, "r²SCAN": 0.149, "PBEsol": 0.164}, "spin_in_its_sphere_in_HSE06": {"s": 0.002, "p": 0.13}, "isotropic_a_MHz": {"HSE06": 177, "DD-PBE0": 234, "r²SCAN": 238, "PBEsol": 72.7}, "core's_part_of_a_in_HSE06_MHz": -215, "axial_b_MHz": {"HSE06": 339, "DD-PBE0": 319, "r²SCAN": 331, "PBEsol": 352}, "principal_values_in_HSE06_MHz": [855, -186, -139], "axis_of_b_in_HSE06": "-0.09 -0.64 0.76"}, {"nucleus": "¹⁴N", "count": 1, "role": "the defect's own and the one with the most spin in HSE06", "place_Å": "0.63 0.12 0.18", "neighbours": "1 F at 1.33 Å and 2 Si at 1.84 to 1.85 Å", "spin_on_each_atom": {"HSE06": 0.778, "DD-PBE0": 0.822, "r²SCAN": 0.749, "PBEsol": 0.669}, "spin_in_its_sphere_in_HSE06": {"s": 0.023, "p": 0.534}, "isotropic_a_MHz": {"HSE06": 36.8, "DD-PBE0": 45.9, "r²SCAN": 58.6, "PBEsol": 21.1}, "core's_part_of_a_in_HSE06_MHz": -42.3, "axial_b_MHz": {"HSE06": 42.6, "DD-PBE0": 44.5, "r²SCAN": 42.1, "PBEsol": 36.2}, "principal_values_in_HSE06_MHz": [122, -6.58, -5.1], "axis_of_b_in_HSE06": "-0.10 -0.64 0.76", "quadrupole_coupling_eQVzz/h_MHz": {"HSE06": 6.08, "DD-PBE0": 6.02, "r²SCAN": 6.27, "PBEsol": 6.23}, "η_in_HSE06": 0.94}, {"nucleus": "²⁹Si", "count": 1, "place_Å": "1.75 -1.09 -0.65", "from_the_nearest_atom_with_the_most_spin_Å": 1.84, "neighbours": "3 O at 1.58 Å and 1 N at 1.84 Å", "spin_on_each_atom": {"HSE06": -0.006, "DD-PBE0": -0.006, "r²SCAN": -0.008, "PBEsol": -0.004}, "spin_in_its_sphere_in_HSE06": {"s": -0.003, "p": -0.007, "d": -0.001}, "isotropic_a_MHz": {"HSE06": 24.9, "DD-PBE0": 27.7, "r²SCAN": 27.1, "PBEsol": 21.6}, "axial_b_MHz": {"HSE06": 0.27, "DD-PBE0": 0.43, "r²SCAN": 0.41, "PBEsol": 0.15}, "principal_values_in_HSE06_MHz": [25.5, 24.8, 24.5], "axis_of_b_in_HSE06": "-0.30 0.94 0.16"}, {"nucleus": "²⁹Si", "count": 1, "place_Å": "0.57 1.53 1.37", "from_the_nearest_atom_with_the_most_spin_Å": 1.85, "neighbours": "3 O at 1.58 to 1.59 Å and 1 N at 1.85 Å", "spin_on_each_atom": {"HSE06": -0.004, "DD-PBE0": -0.005, "r²SCAN": -0.007, "PBEsol": -0.003}, "spin_in_its_sphere_in_HSE06": {"s": -0.003, "p": -0.007, "d": -0.001}, "isotropic_a_MHz": {"HSE06": 23.1, "DD-PBE0": 25.5, "r²SCAN": 25.4, "PBEsol": 20.5}, "axial_b_MHz": {"HSE06": 0.22, "DD-PBE0": 0.37, "r²SCAN": 0.36, "PBEsol": 0.11}, "principal_values_in_HSE06_MHz": [23.5, 23.0, 22.7], "axis_of_b_in_HSE06": "-0.04 0.41 0.91"}, {"nucleus": "¹⁷O", "count": 1, "place_Å": "2.61 -1.56 0.59", "from_the_nearest_atom_with_the_most_spin_Å": 2.63, "neighbours": "2 Si at 1.58 to 1.64 Å", "spin_on_each_atom": {"HSE06": 0.02, "DD-PBE0": 0.015, "r²SCAN": 0.025, "PBEsol": 0.033}, "spin_in_its_sphere_in_HSE06": {"s": 0.001, "p": 0.018}, "isotropic_a_MHz": {"HSE06": -4.87, "DD-PBE0": -4.93, "r²SCAN": -5.97, "PBEsol": -4.5}, "core's_part_of_a_in_HSE06_MHz": 2.92, "axial_b_MHz": {"HSE06": -3.89, "DD-PBE0": -3.19, "r²SCAN": -4.87, "PBEsol": -5.68}, "principal_values_in_HSE06_MHz": [-12.6, -1.05, -0.91], "axis_of_b_in_HSE06": "0.88 -0.33 -0.35", "quadrupole_coupling_eQVzz/h_MHz": {"HSE06": -4.87, "DD-PBE0": -5.0, "r²SCAN": -4.56, "PBEsol": -4.48}, "η_in_HSE06": 0.29}, {"nucleus": "¹⁷O", "count": 1, "place_Å": "0.06 2.72 0.46", "from_the_nearest_atom_with_the_most_spin_Å": 2.68, "neighbours": "2 Si at 1.58 to 1.64 Å", "spin_on_each_atom": {"HSE06": 0.02, "DD-PBE0": 0.015, "r²SCAN": 0.025, "PBEsol": 0.032}, "spin_in_its_sphere_in_HSE06": {"p": 0.018}, "isotropic_a_MHz": {"HSE06": -2.43, "DD-PBE0": -2.95, "r²SCAN": -3.47, "PBEsol": -1.43}, "core's_part_of_a_in_HSE06_MHz": 3.05, "axial_b_MHz": {"HSE06": -3.99, "DD-PBE0": -3.3, "r²SCAN": -4.99, "PBEsol": -5.71}, "principal_values_in_HSE06_MHz": [-10.4, 1.65, 1.47], "axis_of_b_in_HSE06": "-0.32 0.78 0.53", "quadrupole_coupling_eQVzz/h_MHz": {"HSE06": -5.53, "DD-PBE0": -5.67, "r²SCAN": -5.22, "PBEsol": -5.15}, "η_in_HSE06": 0.22}, {"nucleus": "¹⁷O", "count": 1, "place_Å": "2.53 -0.27 -1.75", "from_the_nearest_atom_with_the_most_spin_Å": 2.73, "neighbours": "2 Si at 1.58 to 1.63 Å", "spin_on_each_atom": {"HSE06": 0.021, "DD-PBE0": 0.017, "r²SCAN": 0.026, "PBEsol": 0.032}, "spin_in_its_sphere_in_HSE06": {"p": 0.019}, "isotropic_a_MHz": {"HSE06": -0.79, "DD-PBE0": -1.43, "r²SCAN": -1.79, "PBEsol": 0.06}, "core's_part_of_a_in_HSE06_MHz": 3.28, "axial_b_MHz": {"HSE06": -4.24, "DD-PBE0": -3.56, "r²SCAN": -5.17, "PBEsol": -5.71}, "principal_values_in_HSE06_MHz": [-9.26, 3.47, 3.43], "axis_of_b_in_HSE06": "0.76 -0.48 -0.44", "quadrupole_coupling_eQVzz/h_MHz": {"HSE06": -5.35, "DD-PBE0": -5.48, "r²SCAN": -5.07, "PBEsol": -5.0}, "η_in_HSE06": 0.33}, {"nucleus": "¹⁷O", "count": 1, "place_Å": "-0.46 0.97 2.43", "from_the_nearest_atom_with_the_most_spin_Å": 2.64, "neighbours": "2 Si at 1.59 to 1.63 Å", "spin_on_each_atom": {"HSE06": 0.012, "DD-PBE0": 0.009, "r²SCAN": 0.015, "PBEsol": 0.02}, "spin_in_its_sphere_in_HSE06": {"s": 0.001, "p": 0.011}, "isotropic_a_MHz": {"HSE06": -4.02, "DD-PBE0": -4.12, "r²SCAN": -4.85, "PBEsol": -3.55}, "core's_part_of_a_in_HSE06_MHz": 1.71, "axial_b_MHz": {"HSE06": -2.51, "DD-PBE0": -2.12, "r²SCAN": -3.11, "PBEsol": -3.5}, "principal_values_in_HSE06_MHz": [-9.03, -1.6, -1.42], "axis_of_b_in_HSE06": "-0.32 0.76 0.56", "quadrupole_coupling_eQVzz/h_MHz": {"HSE06": -5.29, "DD-PBE0": -5.41, "r²SCAN": -5.01, "PBEsol": -4.91}, "η_in_HSE06": 0.18}], "agreement_between_methods": {"about": "Each is against HSE06. The overlap is 1 − Σ|s − s′|/Σ(|s| + |s′|) over all atoms, and is 1 where their spins are the same. The counts and the mean are over the shells above that have a principal value of 5 MHz or more in HSE06, and the mean is of the changes' sizes, in the principal value whose axis lies nearest to that of HSE06's largest.", "DD-PBE0": {"overlap_of_the_atoms'_spins": 0.96, "shells_with_the_same_sign_of_a": "8 of 8", "same_strongest_shell": true, "mean_change_in_the_largest_principal_value_percent": 9}, "r²SCAN": {"overlap_of_the_atoms'_spins": 0.97, "shells_with_the_same_sign_of_a": "8 of 8", "same_strongest_shell": true, "mean_change_in_the_largest_principal_value_percent": 19}, "PBEsol": {"overlap_of_the_atoms'_spins": 0.89, "shells_with_the_same_sign_of_a": "7 of 8", "same_strongest_shell": true, "mean_change_in_the_largest_principal_value_percent": 18}}, "host_crystal": {"space_group": "P3_221", "primitive_cell_Å": ["4.9192 0.0000 0.0000", "-2.4596 4.2602 0.0000", "0.0000 0.0000 5.4160"], "supercell_matrix": [[-2, 1, 0], [-2, -3, 0], [2, 1, 2]], "nearest_image_Å": 13}, "run_times": ["a rough start in PBEsol or PBEsol+U, an HSE06 relaxation, and the couplings in HSE06 and then in the three other methods, in VASP (145 atoms): 9,045 s on 16 vCPUs (AMD EPYC)."]}